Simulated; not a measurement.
{"material": "amorphous MgAl₂O₄", "defect": "interstitial Cu", "method": "These results are calculated by density functional theory, in the hybrid HSE06 unless a key names another functional. The film is modelled by 6 periodic cells, with no surface, which were chosen from 8 for a low energy and a wide gap. First the learned potential PET-MAD-S 1.6 quenched them from the melt at about 60 K/ps, with springs to keep hot anions from pairing. r²SCAN then aged each by keeping whichever of over 100 local disturbances lowered it, and r²SCAN+rVV10 relaxed it to zero stress. Plain r²SCAN then relaxed its atoms once more. Each site is a random hollow of a cell. The film only relaxes about the defect, and isn't melted or annealed with it, so an impurity that was there during growth may be bonded otherwise. The search can move the defect by a bond or more, and to another place at each charge. Our plane-wave PAW DFT code relaxed each charge at fixed volume and spin, first in r²SCAN (500 eV) from distorted starts and from the neighbouring charges' structures, and then in HSE06 (450 eV) from the best of those, and at some sites also from the bond that two holes make in the cell with nothing added, at the k-point (¼, ¼, ¼), with Γ too for the band edges. Spin–orbit coupling and zero-point motion are left out. Charged cells have Kumagai and Oba's correction, and vertical levels that of Gake et al., both in our own code, with the film's dielectric constants from perturbation theory in r²SCAN, at Γ in one to three of its cells. A carrier that is trapped away from the defect gets a point charge of its own, even in a neutral cell. Where such a neutral has one pair and no spin, the defect's point charge is shifted by the dipole of the ions' moves. With a distant carrier the correction is rough, and can be off by more than the error stated below.", "known_error": "In our tests, mostly on vacancies, H and main-group guests in oxides and nitrides, a site's thermodynamic level in HSE06 moved by 0.05 eV in VASP at the same structures (root mean square), by 0.2 in a cell four times as large, and by 0.2 with 60% more starts, which moved a mean of six sites by 0.1. Most hardly moved, and a few by 1 eV or more. Those starts moved HSE06's vertical levels by 0.4 eV, and formation energies in both HSE06 and r²SCAN by 0.2, apart from two sites in Si₃N₄. Where we compared them, HSE06's gaps of such cells lay from about 1.5 eV under measured ones (SiO₂ and AlN) to about 1 over (Nb₂O₅), so whether a level near an edge is in a real film's gap isn't settled.", "check_against_measurements": "In HSE06, eleven vertical levels in amorphous oxides were 0.9 eV from measured absorption, photoemission and detrapping energies (root mean square), which misses our bar of 0.6, though an absorption also has the attraction that these leave out. The error in a change was 1.2 eV, against 2.1 for predicting none. HSE06's thermodynamic levels in two silicate glasses failed against redox potentials in melts: under 80% of pairs were in order, and changes were worse than predicting none. A melt compensates each charge and these cells don't, and the errors follow the defect's charge, by about 1 eV for each unit.", "definitions": "A level is the Fermi level at which two relaxed charges are equal in energy, whatever barrier lies between them. A vertical level keeps the atoms of its first charge, and has no attraction between electron and hole. Each method's edges are its own highest filled and lowest empty levels of the same cell with nothing added. They can be tail states, and they and the film's own traps can lie on the miscoordinated atoms that a fast quench leaves. U is the level at which a charge gains an electron less that at which it loses one. It is given only at sites where every carrier is on or beside the defect, and the spin on the Cu changes in both steps with no bond between anions made or broken, so its mean needn't be the difference of the mean levels. A carrier counts as spread if under about half of it lies in a sphere of 15 atoms' volume. So small a cell can't hold a shallow, hydrogen-like state. A state with no unpaired electron is spin-restricted. Each method has its own state of each charge, which is the lowest that it found before any correction, except that one with a spread carrier has to be 0.7 eV lower to count, and one with a carrier trapped elsewhere 0.5 eV. Charges that weren't tried can be lower, as the film itself can trap further carriers. A bond is any contact within 0.45 Å of the covalent radii's sum that no third atom bridges at over 80°. But two cations, or two anions, that have two N or O neighbours in common count as bonded only if they share a filled orbital near the gap. Formation energies have the Fermi level at the method's own valence edge, and exchange atoms with fcc Cu. They leave out what the glass itself gained, where undoing the defect shows a gain. If the Cu held all the change, its formal valence would be the charge. An atom's spin or share is that in its Voronoi cell. Where a state lists contacts between the film's cations, two that have an N or O neighbour in common appear only if they share a filled orbital near the gap. A real bond can be missing from that list.", "charges_tried": ["+3", "+2", "+1", "0", "−1"], "site": "4 of 6", "place_angstrom": [0.16, 2.92, 4.76], "the_host_cells_atoms_by_number_of_bonds_in_r2scan": {"Al": {"4": 17, "5": 12, "6": 1}, "Mg": {"4": 2, "5": 10, "6": 3}, "O": {"3": 31, "4": 28, "5": 1}}, "structure_before_relaxing_made_from_the_r2scan_host": {"lattice_angstrom": [[10.444, 0.222, -0.094], [0.224, 10.214, -0.147], [-0.093, -0.145, 10.696]], "positions_angstrom": {"Al1": [1.56, 7.45, 5.1], "Al2": [9.04, 6.85, 1.68], "Al3": [9.81, 1.46, 1.77], "Al4": [3.2, 3.42, 0.84], "Al5": [8.44, 3.86, 2.87], "Al6": [8.09, 1.88, 8.45], "Al7": [9.81, 1.36, 4.62], "Al8": [7.35, 6.23, 4.12], "Al9": [9.14, 6.56, 6.67], "Al10": [1.12, 4.91, 5.64], "Al11": [6.88, 1.6, 2.47], "Al12": [9.56, 4.02, 7.74], "Al13": [4.34, 8.57, 5.95], "Al14": [4.89, 1.39, 5.29], "Al15": [9.99, 6.61, 9.59], "Al16": [1.63, 2.19, 6.66], "Al17": [5.8, 3.65, 0.7], "Al18": [0.41, 9.26, 9.66], "Al19": [5.21, 4.76, 3.37], "Al20": [2.48, 5.48, 3.13], "Al21": [4.63, 5.59, 9.39], "Al22": [2.87, 0.14, 8.32], "Al23": [5.43, 0.89, 10.17], "Al24": [9.54, 8.55, 4.09], "Al25": [2.09, 7.3, 8.08], "Al26": [6.61, 6.91, 7.16], "Al27": [8.11, 9.04, 8.88], "Al28": [4.19, 0.54, 2.51], "Al29": [6.11, 6.61, 1.08], "Al30": [0.45, 1.93, 9.69], "Mg31": [7.06, 9.34, 1.25], "Mg32": [1.3, 8.36, 2.09], "Mg33": [10.09, 9.68, 6.64], "Mg34": [7.19, 3.07, 5.45], "Mg35": [5.02, 8.3, 9.54], "Mg36": [2.17, 4.36, 9.06], "Mg37": [2.09, 2.47, 3.36], "Mg38": [4.05, 5.4, 6.24], "Mg39": [6.93, 9.64, 4.4], "Mg40": [0.44, 4.18, 1.06], "Mg41": [4.25, 7.99, 2.67], "Mg42": [4.82, 2.73, 8.03], "Mg43": [2.34, 0.21, 0.55], "Mg44": [2.3, 10.03, 4.06], "Mg45": [2.82, 6.97, 0.18], "O46": [9.09, 5.72, 8.35], "O47": [3.42, 5.05, -0.1], "O48": [1.19, 6.08, 9.14], "O49": [3.03, 9.58, 2.22], "O50": [10.14, 7.71, 5.7], "O51": [7.15, 3.19, 1.75], "O52": [6.05, 5.21, 0.01], "O53": [2.13, 6.29, 6.5], "O54": [0.07, 0.75, 0.32], "O55": [0.87, 3.11, 7.97], "O56": [8.77, 2.72, 4.21], "O57": [1.8, 3.33, 5.32], "O58": [7.84, 7.93, 4.11], "O59": [1.18, 5.92, 4.21], "O60": [5.8, 6.38, 2.85], "O61": [5.37, 2.8, 6.18], "O62": [1.35, 0.5, 9.12], "O63": [10.02, 5.01, 6.24], "O64": [6.7, 9.49, 9.87], "O65": [6.29, 1.48, 4.11], "O66": [3.06, 1.74, 1.6], "O67": [0.76, 8.47, 8.05], "O68": [2.63, 6.87, 2.15], "O69": [5.97, 6.66, 8.73], "O70": [1.65, 8.66, 0.1], "O71": [5.64, 9.43, 2.85], "O72": [3.16, 1.57, 7.33], "O73": [8.26, 0.61, 2.05], "O74": [6.42, 1.73, 8.91], "O75": [8.63, 5.62, 2.92], "O76": [0.89, 8.78, 4.16], "O77": [5.43, 9.94, 5.75], "O78": [9.87, 8.18, 2.36], "O79": [3.94, -0.04, 9.73], "O80": [4.83, 7.7, 0.66], "O81": [3.22, 8.86, 7.28], "O82": [6.76, 4.44, 4.1], "O83": [4.64, 3.85, 2.01], "O84": [7.59, 6.01, 5.95], "O85": [9.02, 10.15, 4.85], "O86": [0.5, 1.07, 3.29], "O87": [0.56, 0.92, 6.05], "O88": [10.03, 6.04, 0.49], "O89": [8.81, 0.24, 8.41], "O90": [9.7, 3.21, 1.79], "O91": [2.01, 4.08, 2.23], "O92": [7.96, 8.05, 7.43], "O93": [8.31, 2.92, 7.04], "O94": [5.66, 0.99, 1.31], "O95": [7.58, 7.48, 1.01], "O96": [4.03, 4.53, 8.05], "O97": [3.52, 1.23, 4.17], "O98": [3.22, 8.22, 4.66], "O99": [5.18, 7.06, 6.16], "O100": [3.52, 7.06, 9.07], "O101": [1.53, 3.05, 10.5], "O102": [9.43, 8.31, 9.82], "O103": [4.6, 2.6, 10.32], "O104": [3.79, 5.1, 4.29], "O105": [9.31, 2.89, 9.31], "Cu106": [0.16, 2.92, 4.76]}}, "gap_in_hse06_ev": 5.07, "gap_in_r2scan_ev": 3.99, "levels": [{"charges": "+3/+2", "above_valence_edge_in_hse06_ev": -0.05, "below_conduction_edge_in_hse06_ev": 5.12, "above_valence_edge_in_r2scan_ev": -1.14, "notes_on_hse06": ["Here it lies below the valence edge, so charge +3 is at best metastable.", "Here a carrier lies mainly on the film's atoms beyond the defect's first neighbours at charge +3, in a trap that the film has anyway or that the defect made."]}, {"charges": "+2/+1", "above_valence_edge_in_hse06_ev": 1.22, "below_conduction_edge_in_hse06_ev": 3.85, "above_valence_edge_in_r2scan_ev": 0.36}, {"charges": "+1/0", "above_valence_edge_in_hse06_ev": 4.52, "below_conduction_edge_in_hse06_ev": 0.55, "above_valence_edge_in_r2scan_ev": 3.65}, {"charges": "0/−1", "above_valence_edge_in_hse06_ev": 3.71, "below_conduction_edge_in_hse06_ev": 1.36, "above_valence_edge_in_r2scan_ev": 2.73}, {"charges": "+1/−1", "above_valence_edge_in_hse06_ev": 4.11, "below_conduction_edge_in_hse06_ev": 0.96, "above_valence_edge_in_r2scan_ev": 3.19}], "vertical_levels": [{"from_charge": "+2", "to_charge": "+1", "above_valence_edge_in_hse06_ev": 2.76, "below_conduction_edge_in_hse06_ev": 2.31}, {"from_charge": "+1", "to_charge": "+2", "above_valence_edge_in_hse06_ev": -0.53, "below_conduction_edge_in_hse06_ev": 5.6, "notes_on_hse06": ["Here it lies within the valence band."]}, {"from_charge": "0", "to_charge": "+1", "above_valence_edge_in_hse06_ev": 2.41, "below_conduction_edge_in_hse06_ev": 2.66}, {"from_charge": "0", "to_charge": "−1", "above_valence_edge_in_hse06_ev": 5.4, "below_conduction_edge_in_hse06_ev": -0.33, "notes_on_hse06": ["Here it lies within the conduction band."]}, {"from_charge": "−1", "to_charge": "0", "above_valence_edge_in_hse06_ev": 1.83, "below_conduction_edge_in_hse06_ev": 3.24}], "u_by_charge_in_hse06_ev": {"+1": 3.3, "0": -0.82}, "states_in_hse06": [{"charge": "+3", "unpaired_electrons": 2, "carriers": "some trapped elsewhere in the film", "formation_energy_in_r2scan_ev": 0.91, "correction_included_in_hse06_ev": 2.32, "bonds_of_the_added_Cu": "O at 1.81, O at 1.84, O at 2.01 Å", "atoms_with_most_spin": [{"atom": "Cu106", "spin": 0.75}, {"atom": "O100", "spin": 0.62, "from_the_added_atom_angstrom": 6.6, "bonds": "Al at 1.80, Al at 1.88, Mg at 2.09, Mg at 2.19 Å"}, {"atom": "O69", "spin": 0.2, "from_the_added_atom_angstrom": 6.0, "bonds": "Al at 1.72, Al at 1.84, Mg at 1.99 Å"}, {"atom": "O48", "spin": 0.16, "from_the_added_atom_angstrom": 5.4, "bonds": "Al at 1.78, Al at 1.87, Mg at 2.02, Mg at 2.31 Å"}], "other_minima": [{"uncorrected_energy_over_this_in_hse06_ev": 0.22, "unpaired_electrons": 0}, {"uncorrected_energy_over_this_in_hse06_ev": 0.24, "unpaired_electrons": 2}, {"uncorrected_energy_over_this_in_hse06_ev": 0.64, "unpaired_electrons": 0, "carriers": "on or beside the defect"}], "unpaired_electrons_tried_in_either_method": [0, 2], "starts": {"HSE06": 4, "r²SCAN": 24}, "largest_force_ev_per_angstrom": 0.024, "relaxed_positions_of_atoms_that_moved_over_0.15_angstrom": {"Al3": [9.8, 1.3, 1.76], "Al5": [8.58, 3.71, 2.5], "Al8": [6.73, 6.52, 4.57], "Al9": [9.14, 6.7, 6.78], "Al10": [1.32, 4.78, 5.96], "Al15": [10.14, 6.67, 9.59], "Al19": [5.05, 4.83, 3.32], "Al20": [2.32, 5.4, 3.17], "Al30": [0.43, 1.77, 9.91], "Mg38": [4.56, 4.65, 6.03], "Mg43": [2.47, 0.1, 0.53], "O46": [9.34, 5.74, 8.33], "O48": [1.38, 6.16, 9.19], "O54": [0.02, 0.57, 0.33], "O55": [1.09, 3.59, 7.56], "O56": [8.82, 2.96, 4.11], "O57": [1.84, 3.27, 5.18], "O59": [1.02, 5.77, 4.32], "O63": [10.0, 5.11, 6.1], "O69": [5.76, 6.77, 8.68], "O75": [8.75, 5.43, 2.72], "O81": [3.37, 8.77, 7.38], "O82": [6.28, 4.71, 4.55], "O84": [7.63, 6.01, 6.14], "O90": [9.75, 3.03, 1.45], "O96": [4.16, 4.47, 8.01], "O99": [5.46, 7.16, 5.85], "O100": [3.53, 6.91, 9.04], "O104": [3.64, 5.06, 4.29], "O105": [9.54, 2.85, 9.09], "Cu106": [-0.85, 5.05, 4.44]}}, {"charge": "+2", "unpaired_electrons": 1, "carriers": "on or beside the defect", "lowest_of_the_charges_tried_at_fermi_levels": "below 1.22 eV", "formation_energy_in_r2scan_ev": -0.23, "correction_included_in_hse06_ev": 1.21, "bonds_of_the_added_Cu": "O at 1.81, O at 1.84, O at 2.02 Å", "atoms_with_most_spin": [{"atom": "Cu106", "spin": 0.74}], "other_minima": [{"uncorrected_energy_over_this_in_hse06_ev": 0.12, "unpaired_electrons": 1}], "unpaired_electrons_tried_in_either_method": [1], "starts": {"HSE06": 3, "r²SCAN": 22}, "largest_force_ev_per_angstrom": 0.015, "relaxed_positions_of_atoms_that_moved_over_0.15_angstrom": {"Al3": [9.79, 1.3, 1.75], "Al5": [8.57, 3.73, 2.52], "Al8": [6.75, 6.53, 4.53], "Al9": [9.17, 6.71, 6.77], "Al10": [1.35, 4.8, 5.97], "Al19": [5.05, 4.84, 3.31], "Al20": [2.33, 5.42, 3.16], "Al30": [0.43, 1.76, 9.9], "Mg38": [4.58, 4.69, 6.03], "Mg40": [0.47, 4.19, 0.91], "Mg43": [2.51, 0.08, 0.5], "O54": [-0.03, 0.58, 0.31], "O55": [1.08, 3.59, 7.56], "O56": [8.82, 2.95, 4.11], "O57": [1.85, 3.28, 5.18], "O59": [1.05, 5.8, 4.33], "O63": [10.04, 5.13, 6.11], "O75": [8.72, 5.45, 2.76], "O81": [3.36, 8.81, 7.32], "O82": [6.27, 4.72, 4.54], "O84": [7.69, 6.02, 6.06], "O90": [9.74, 3.04, 1.46], "O99": [5.5, 7.16, 5.84], "O105": [9.53, 2.85, 9.08], "Cu106": [-0.84, 5.1, 4.46]}}, {"charge": "+1", "unpaired_electrons": 0, "carriers": "on or beside the defect", "lowest_of_the_charges_tried_at_fermi_levels": "above 1.22 eV and below 4.11 eV", "formation_energy_in_r2scan_ev": 0.13, "correction_included_in_hse06_ev": 0.41, "bonds_of_the_added_Cu": "O at 1.85, O at 1.85, O at 2.28 Å", "other_minima": [{"uncorrected_energy_over_this_in_hse06_ev": 0.11, "unpaired_electrons": 0}], "unpaired_electrons_tried_in_either_method": [0, 2], "starts": {"HSE06": 2, "r²SCAN": 16}, "largest_force_ev_per_angstrom": 0.044, "relaxed_positions_of_atoms_that_moved_over_0.15_angstrom": {"Al10": [1.22, 4.77, 5.95], "Al12": [9.6, 4.06, 7.58], "Al30": [0.4, 1.81, 9.93], "Mg43": [2.47, 0.11, 0.54], "O46": [9.19, 5.73, 8.23], "O54": [-0.07, 0.68, 0.37], "O55": [1.05, 3.61, 7.56], "O57": [1.85, 3.29, 5.18], "O59": [1.34, 5.83, 4.4], "O63": [9.93, 5.08, 5.99], "O75": [8.51, 5.61, 2.77], "O105": [9.51, 2.87, 9.1], "Cu106": [-0.39, 5.42, 3.87]}}, {"charge": "0", "unpaired_electrons": 1, "carriers": "on or beside the defect", "formation_energy_in_r2scan_ev": 3.78, "bonds_of_the_added_Cu": "O at 2.00, O at 2.06, Al at 2.43, Mg at 2.86 Å", "atoms_with_most_spin": [{"atom": "Cu106", "spin": 0.38}, {"atom": "Mg37", "spin": 0.15, "from_the_added_atom_angstrom": 2.9, "bonds": "O at 1.98, O at 2.03, O at 2.10, O at 2.15, Cu at 2.86 Å"}], "other_minima": [{"uncorrected_energy_over_this_in_hse06_ev": 0.31, "unpaired_electrons": 1}], "unpaired_electrons_tried_in_either_method": [1], "starts": {"HSE06": 2, "r²SCAN": 20}, "largest_force_ev_per_angstrom": 0.03, "relaxed_positions_of_atoms_that_moved_over_0.15_angstrom": {"Al3": [9.67, 1.4, 1.66], "Al10": [1.33, 5.11, 5.85], "Al16": [1.76, 2.27, 6.7], "Mg33": [9.77, 9.37, 6.73], "Mg37": [1.89, 2.38, 3.12], "Mg38": [4.16, 4.66, 6.15], "O53": [2.14, 6.53, 6.55], "O54": [-0.12, 0.72, 0.2], "O55": [0.77, 2.93, 8.03], "O57": [2.38, 3.78, 6.11], "O59": [1.28, 5.97, 4.3], "O86": [0.39, 0.9, 3.09], "O87": [0.88, 1.09, 5.73], "O99": [5.31, 7.14, 6.05], "Cu106": [-0.18, 3.61, 4.66]}}, {"charge": "−1", "unpaired_electrons": 0, "carriers": "on or beside the defect", "lowest_of_the_charges_tried_at_fermi_levels": "above 4.11 eV", "formation_energy_in_r2scan_ev": 6.51, "correction_included_in_hse06_ev": -0.06, "bonds_of_the_added_Cu": "O at 2.05, O at 2.18, Al at 2.36, Al at 2.45, Al at 2.58, Mg at 2.69 Å", "unpaired_electrons_tried_in_either_method": [0], "starts": {"HSE06": 1, "r²SCAN": 18}, "largest_force_ev_per_angstrom": 0.028, "relaxed_positions_of_atoms_that_moved_over_0.15_angstrom": {"Al10": [1.41, 5.06, 5.97], "Al16": [1.7, 2.37, 6.59], "Al21": [4.82, 5.67, 9.38], "Mg36": [2.07, 4.35, 8.91], "Mg37": [1.96, 2.38, 3.15], "Mg38": [4.29, 4.89, 6.24], "O47": [3.46, 4.98, -0.29], "O53": [2.15, 6.61, 6.56], "O54": [-0.11, 0.72, 0.22], "O55": [0.63, 2.83, 7.98], "O57": [2.52, 4.06, 6.89], "O59": [1.29, 5.9, 4.36], "O61": [5.27, 2.85, 6.06], "O62": [1.43, 0.49, 9.25], "O63": [10.16, 5.07, 6.34], "O69": [6.09, 6.91, 8.87], "O86": [0.43, 0.92, 3.12], "O87": [0.77, 0.82, 5.95], "O96": [4.98, 4.65, 8.02], "Cu106": [0.14, 3.43, 4.83]}}]}